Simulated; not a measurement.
{"formula": "Ti3NbMn", "space_group": "C2/m", "property": "relaxed structure and formation energy", "method": {"name": "r²SCAN", "program": "dft", "known_error": "On magnetic metals in our tests, it missed measured formation enthalpies by 0.08 eV per atom and volumes by 2% on average. Its competing phases and elements may have used any of our builds. Put on one zero, their energies agreed within 0.13 meV per atom in nine of ten, but about one magnetic run in fifty ended in another state."}, "notes": ["A learned potential took the relaxation's first steps, and DFT finished it. No distortion of lower symmetry was looked for, except any that an order of spins or orbitals brings, so the crystal may be unstable against one.", "The hull is built from a list of measured and predicted phases of these elements, in the same method. Most of those were relaxed by a learned potential and then loosely by DFT, which in a few left the potential's cell as it was.", "In our tests the cohesive energies of 22 transition metals missed by 0.4 eV per atom on average, and a compound carries its elements' errors in proportion.", "The states at the Fermi level are averaged over about 0.1 eV.", "A label such as Ti1 counts that element's sites, in the structure's order.", "The formation energy is relative to ω-Ti (lower in r²SCAN than its usual form), bcc Nb and antiferromagnetic δ-Mn (lower in r²SCAN than its usual form).", "Our list of phases has no other structure of this formula, so none was compared.", "r²SCAN can give a metal moments that are too large, or that the real one lacks, and can choose the wrong order."], "values": {"formation_energy_eV_per_atom": 0.031, "energy_above_hull_meV_per_atom": 81, "cohesive_energy_eV_per_atom": 4.71, "band_gap_eV": 0.0, "states_at_fermi_level_per_eV_per_atom": 0.92, "unenhanced_sommerfeld_coefficient_mJ_per_K2_per_mol_of_atoms": 2.17, "density_g_per_cm3": 5.93, "volume_Å3_per_atom": 16.31, "magnetic_order": "antiferromagnetic", "kind_of_order_is_decided_in_this_method": true, "net_moment_μB_per_formula_unit": 0.0, "dimensions_of_bonding": 3, "is_polar": false, "nearest_neighbours_Å": {"Ti–Mn": 2.44, "Mn–Mn": 2.53, "Ti–Nb": 2.8}, "neighbours": {"Ti1": "2 Mn at 2.66 and 2.82 Å, 3 Nb (1 at 2.80 and 2 at 3.14 Å) and 8 Ti at 2.92 to 3.16 Å", "Ti2": "2 Mn at 2.44 and 2.57 Å, 6 Ti at 2.66 to 3.16 Å and 3 Nb (1 at 2.83, 1 at 2.94 and 1 at 3.03 Å)", "Nb": "9 Ti at 2.80 to 3.14 Å, 2 Nb at 2.89 and 3.12 Å and 4 Mn (2 at 3.05 and 2 at 3.11 Å)", "Mn1": "6 Ti (4 at 2.44 and 2 at 2.82 Å), 2 Mn at 2.53 Å and 4 Nb at 3.11 Å [distorted icosahedron]", "Mn2": "2 Mn at 2.53 Å, 6 Ti (4 at 2.57 and 2 at 2.66 Å) and 4 Nb at 3.05 Å [icosahedron]"}, "lowest_mixture_of_other_formulas": [{"formula": "TiMn", "space_group": "Pm-3m", "share_of_atoms": 0.4, "formation_energy_eV_per_atom": -0.124, "structure_is_by_analogy": true}, {"formula": "Ti", "share_of_atoms": 0.4}, {"formula": "Nb", "share_of_atoms": 0.2}], "energy_above_that_mixture_meV_per_atom": 81}, "structure": {"cell": {"a": 12.55, "b": 5.382, "c": 5.054, "beta": 107.11}, "sites": [["Ti", "4i", 0.2021, 0, 0.4326], ["Ti", "8j", 0.1402, 0.2532, 0.8776], ["Nb", "4i", 0.4324, 0, 0.6869], ["Mn", "2a", 0, 0, 0], ["Mn", "2c", 0, 0, 0.5]], "relaxed_in": "r²SCAN", "before_relaxation": {"source": "a calculated one from the Alexandria database", "space_group": "C2/m", "cell": {"a": 12.191, "b": 5.418, "c": 5.13, "beta": 107.54}, "sites": [["Ti", "4i", 0.193, 0, 0.404], ["Ti", "8j", 0.1365, 0.2523, 0.8502], ["Nb", "4i", 0.4266, 0, 0.6928], ["Mn", "2a", 0, 0, 0], ["Mn", "2c", 0, 0, 0.5]]}}, "run_times": {"relaxation_and_ground_state": ["The learned potential PET-OMat, first guess at the structure, which DFT may not use (10 atoms): 12 s on 4 vCPUs (AMD EPYC).", "r²SCAN single point, 6 runs (10 atoms): from 20 s (60 k-points, spin-polarised) to 29 s (360 k-points, light settings) on 4 vCPUs (Intel Xeon), summing to 2.5 min.", "r²SCAN single point, 23 runs: from 11 s (10 atoms, 384 k-points, light settings) to 3.5 min (20 atoms, 192 k-points, spin-polarised, light settings) on 16 vCPUs, summing to 27 min.", "r²SCAN relaxation, 7 runs: from 17 s (10 atoms, 243 k-points, spin-polarised, 2 steps) to 5.8 min (20 atoms, 126 k-points, spin-polarised, 10 steps) on 16 vCPUs, summing to 9.5 min.", "r²SCAN single point, 9 runs (10 atoms, spin-polarised, light settings): from 25 s (384 k-points) to 3.6 min (270 k-points) on 16 vCPUs, summing to 9.5 min.", "r²SCAN single point with band energies (20 atoms, 288 k-points, bands at 190 k-points, spin-polarised): 45 s on 16 vCPUs (AMD EPYC).", "Together these used 13 vCPU-hours."]}}